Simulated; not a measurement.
{"material": "amorphous Hf₉₀Ba₁₀ oxide", "family": "amorphous high-κ oxides", "design": {"base": "Hf", "second": "Ba", "second_percent": 10, "third": null, "third_percent": 0, "fourth": null, "fourth_percent": 0, "nitrogen": 0}, "nominal_atomic_percent": {"Ba": 3.45, "Hf": 31.03, "O": 65.52}, "method": "One cell of this glass, which learned potentials quenched from the melt and DFT then relaxed. One cell's values scatter about the glass's. Springs kept the hot anions from pairing. So fast a quench leaves more disorder than a real glass has, and the composition may really crystallise or unmix. VASP then calculated the cells in r²SCAN+rVV10 at one k-point, without spin. A cell counts as relaxed if no force is over 0.15 eV/Å. A learned potential proposes how the ions follow a strain or a field, and directions in which it slides are pinned. That can leave one cell's modulus a fifth too high. The moduli are Voigt's averages, an upper bound. Neighbours are counted within 1.32 times the cation's usual distance to its three nearest anions, and their means are over the cations. The mean bond length averages each kind of bond's median. The formation energy is from the elements' crystals and molecules, whose runs had their own cutoff and k-meshes, with no correction. The electrons' responses are plain r²SCAN's. The spectrum is of independent electrons on a finer mesh, with the empty bands raised by HSE06's shift. Tauc's line is fitted where α is 30,000 to 200,000 per cm, and no gap is given where it ends well below the cells' lowest transitions. The index is at 633 nm, from ε∞ in a finite field, with that spectrum's dispersion.", "check_against_measurements": {"summary": "Against measurements on dense films and bulk glasses of oxides and oxynitrides, this method's mean error, and its root-mean-square error in a change, were: density 1% low and 5% (45 cases); Young's modulus 18% low and 21% (29 cases); index 1% high and 3% (34 cases); dielectric constant κ 3% low and 37% (76 cases); Tauc gap 13% low and 23% (31 cases, and 1 with no value). Over amorphous materials of all sorts, they were 1% high and 2% for 50 bond lengths, and 1% high and 13% for 53 coordination numbers. No formation energy or thermal conductivity was compared.", "properties": {"density": {"bar": "met", "least_change_taken_as_resolved": "12%"}, "Young's modulus": {"bar": "missed, with an error in a change of 21% (23% among films), against a bar of 11% and 64% for predicting no change", "least_change_taken_as_resolved": "26%"}, "refractive index": {"bar": "missed, with an error in a change of 4.1% among films, against a bar of 3.5% and 19% for predicting no change", "least_change_taken_as_resolved": "7%"}, "dielectric constant κ": {"bar": "missed, with an error in a change of 37% (45% among films), against a bar of 15% and 90% for predicting no change", "least_change_taken_as_resolved": "57%"}, "Tauc gap": {"bar": "missed, with an error in a change of 23%, against a bar of 9% and 39% for predicting no change", "least_change_taken_as_resolved": "26%"}, "mean bond length": {"bar": "missed, with an error in a change of 2.7% among films, against a bar of 2% and 22% for predicting no change", "least_change_taken_as_resolved": "4%"}, "mean coordination number": {"bar": "missed, with an error in a change of 13% (15% among films), against a bar of 10% and 69% for predicting no change", "least_change_taken_as_resolved": "17%"}}}, "atoms_in_the_cell": {"Ba": 4, "Hf": 31, "O": 66}, "density_g_per_cm3": 8.755, "youngs_modulus_gpa": 141.92, "mean_coordination": 6.571, "mean_bond_length_angstrom": 2.197, "formation_energy_ev_per_atom": -3.721, "static_dielectric_constant": 17.337, "refractive_index": 2.023, "tauc_gap_ev": 5.604, "bulk_modulus_gpa": 129.041, "shear_modulus_gpa": 53.892, "electronic_dielectric_constant": 3.983, "hse06_gap_between_levels_at_gamma_ev": 5.48, "failures": [], "structure_from_the_learned_potential": {"cubic_cell_side_angstrom": 11.083, "positions_angstrom": {"Ba": [[8.676, 8.787, 9.134], [2.43, 3.521, 3.153], [0.41, 1.026, 7.727], [0.168, 4.485, 10.25]], "Hf": [[6.514, 5.394, 9.407], [2.889, 7.39, 2.673], [3.905, 3.581, 7.003], [5.693, 8.698, 1.963], [6.658, 2.594, 8.018], [9.461, 3.481, 5.599], [10.085, 6.075, 7.09], [9.449, 3.477, 2.357], [2.548, 10.526, 3.901], [3.315, 2.073, 9.976], [10.524, 0.35, 4.196], [5.767, 5.41, 2.443], [6.653, 6.269, 6.057], [8.647, 8.749, 4.154], [5.019, 8.127, 8.531], [0.074, 8.846, 6.104], [4.863, 8.894, 5.221], [6.263, 2.978, 4.748], [3.574, 5.689, 10.947], [8.66, 6.537, 1.115], [3.195, 9.733, 11.06], [2.504, 6.571, 5.903], [0.789, 1.224, 0.774], [1.214, 8.06, 9.125], [0.16, 9.116, 1.612], [8.644, 0.153, 1.464], [6.078, 0.052, 10.47], [6.771, 3.05, 0.631], [4.493, 0.336, 7.389], [5.185, 0.835, 2.608], [10.971, 6.32, 3.497]], "O": [[10.59, 4.368, 4.054], [5.98, 4.593, 7.242], [0.935, 0.242, 2.784], [10.626, 1.882, 5.463], [6.393, 0.691, 8.532], [8.441, 5.389, 6.114], [8.165, 3.373, 4.0], [0.317, 2.927, 1.603], [9.364, 7.901, 6.369], [6.799, 1.041, 1.333], [0.011, 9.533, 8.07], [4.947, 10.38, 0.99], [2.843, 3.856, 10.837], [6.785, 7.024, 8.031], [7.792, 2.617, 6.402], [1.896, 6.432, 10.178], [7.371, 9.612, 2.573], [9.448, 1.432, 2.901], [0.968, 7.181, 1.958], [2.353, 9.369, 2.139], [3.941, 7.881, 0.803], [3.372, 1.169, 3.322], [8.738, 2.462, 0.706], [2.695, 0.662, 0.482], [5.58, 3.194, 2.538], [6.707, 7.023, 1.523], [9.707, 9.979, 2.758], [4.547, 7.11, 6.317], [5.139, 1.911, 10.986], [4.929, 7.382, 3.329], [7.36, 3.519, 9.66], [4.251, 3.644, 5.06], [8.98, 6.963, 3.254], [10.977, 8.363, 4.018], [0.342, 6.494, 5.705], [6.846, 8.165, 5.098], [3.199, 8.695, 9.251], [3.713, 10.642, 5.708], [5.921, 9.103, 9.956], [5.626, 4.852, 0.173], [9.768, 8.137, 0.649], [2.889, 8.397, 4.566], [9.488, 10.187, 5.382], [3.728, 5.54, 1.93], [5.396, 9.548, 7.133], [5.323, 1.943, 6.522], [10.656, 6.83, 8.82], [2.937, 1.822, 7.73], [6.288, 1.116, 4.141], [1.772, 7.977, 7.112], [6.236, 5.207, 4.38], [1.126, 1.962, 9.99], [10.374, 4.094, 7.355], [2.533, 4.984, 7.048], [7.982, 10.679, 10.706], [4.014, 0.042, 9.436], [1.224, 9.238, 10.84], [7.676, 4.628, 1.734], [4.664, 6.276, 9.343], [8.111, 6.187, 10.281], [4.752, 3.189, 8.841], [1.038, 10.563, 5.33], [10.483, 10.938, 0.541], [10.202, 5.317, 1.607], [4.776, 9.974, 3.442], [2.06, 5.984, 3.986]]}}, "structure_relaxed_by_dft": {"cubic_cell_side_angstrom": 11.063, "positions_angstrom": {"Ba": [[8.653, 8.731, 9.122], [2.436, 3.525, 3.114], [0.359, 1.061, 7.709], [0.136, 4.473, 10.246]], "Hf": [[6.5, 5.401, 9.394], [2.888, 7.374, 2.682], [3.888, 3.562, 6.995], [5.667, 8.69, 1.964], [6.629, 2.592, 7.986], [9.422, 3.498, 5.574], [10.06, 6.072, 7.061], [9.439, 3.467, 2.334], [2.57, 10.519, 3.889], [3.277, 2.057, 9.989], [10.496, 0.366, 4.167], [5.747, 5.404, 2.457], [6.604, 6.24, 6.047], [8.653, 8.7, 4.241], [5.01, 8.119, 8.501], [0.129, 8.859, 6.084], [4.854, 8.892, 5.205], [6.245, 2.93, 4.711], [3.566, 5.688, 10.928], [8.63, 6.531, 1.151], [3.194, 9.724, 11.036], [2.51, 6.554, 5.892], [0.751, 1.205, 0.802], [1.221, 8.053, 9.109], [0.182, 9.079, 1.648], [8.606, 11.047, 1.489], [6.082, 0.067, 10.446], [6.795, 3.089, 0.606], [4.468, 0.342, 7.381], [5.159, 0.914, 2.486], [10.977, 6.297, 3.48]], "O": [[10.562, 4.364, 4.05], [5.929, 4.577, 7.251], [0.937, 0.226, 2.768], [10.588, 1.899, 5.423], [6.381, 0.695, 8.52], [8.404, 5.379, 6.103], [8.153, 3.313, 3.965], [0.336, 2.932, 1.618], [9.357, 7.884, 6.256], [6.882, 1.075, 1.294], [0.006, 9.515, 8.048], [4.95, 10.383, 0.984], [2.835, 3.853, 10.834], [6.783, 7.009, 8.017], [7.764, 2.618, 6.37], [1.892, 6.424, 10.153], [7.367, 9.58, 2.547], [9.427, 1.383, 2.784], [0.993, 7.143, 1.926], [2.361, 9.345, 2.145], [3.942, 7.876, 0.804], [3.371, 1.183, 3.307], [8.777, 2.657, 0.599], [2.671, 0.658, 0.505], [5.545, 3.182, 2.527], [6.678, 7.012, 1.534], [9.71, 9.911, 2.828], [4.547, 7.109, 6.326], [5.087, 1.891, 0.02], [4.92, 7.366, 3.345], [7.319, 3.522, 9.62], [4.227, 3.638, 5.053], [8.986, 6.955, 3.285], [11.049, 8.331, 3.999], [0.367, 6.482, 5.708], [6.822, 8.135, 5.094], [3.196, 8.702, 9.218], [3.703, 10.625, 5.701], [5.888, 9.094, 9.948], [5.616, 4.858, 0.167], [9.719, 8.143, 0.703], [2.885, 8.378, 4.574], [9.502, 10.191, 5.402], [3.721, 5.544, 1.928], [5.399, 9.547, 7.119], [5.306, 1.932, 6.493], [10.636, 6.83, 8.782], [2.904, 1.804, 7.705], [6.26, 1.093, 4.062], [1.798, 7.973, 7.104], [6.22, 5.162, 4.386], [1.109, 1.943, 9.991], [10.351, 4.097, 7.339], [2.545, 4.992, 7.074], [7.978, 10.617, 10.671], [4.013, 0.055, 9.442], [1.233, 9.2, 10.835], [7.638, 4.642, 1.78], [4.65, 6.274, 9.32], [8.102, 6.177, 10.287], [4.732, 3.105, 8.839], [1.039, 10.567, 5.31], [10.459, 10.862, 0.577], [10.186, 5.326, 1.618], [4.759, 9.964, 3.42], [2.066, 5.96, 3.983]]}}, "run_times": ["melt and quench on the learned potential PET-MAD-S 1.6 (with VASP's single points, to correct its pressure), 6 runs (99 to 101 atoms): 4,595 to 8,691 s each on 4 vCPUs (AMD EPYC, Intel Xeon).", "r²SCAN+rVV10 relaxation in VASP, 6 runs (99 to 101 atoms): 330 to 682 s each on 16 vCPUs (AMD EPYC, Intel Xeon).", "r²SCAN response to a field in VASP, 4 runs (99 to 101 atoms): 1,057 to 2,703 s each on 16 vCPUs (AMD EPYC, Intel Xeon).", "r²SCAN+rVV10 force constants in VASP, 4 runs (99 to 101 atoms): 780 to 1,183 s each on 16 vCPUs (AMD EPYC, Intel Xeon).", "r²SCAN+rVV10 elastic constants in VASP, 5 runs (99 to 101 atoms): 961 to 1,916 s each on 16 vCPUs (AMD EPYC, Intel Xeon).", "HSE06 levels in VASP, 4 runs (99 to 101 atoms): 208 to 614 s each on 16 vCPUs (AMD EPYC, Intel Xeon).", "r²SCAN optical spectrum in VASP, 4 runs (99 to 101 atoms): 631 to 825 s each on 16 vCPUs (AMD EPYC, Intel Xeon).", "r²SCAN+rVV10 elastic constants in VASP, with no result: 1,614 s on 16 vCPUs (AMD EPYC)."]}